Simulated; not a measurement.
{"formula": "ScTi2In4", "space_group": "I4/mmm", "property": "magnetic ordering temperature, exchange couplings and magnons", "method": {"name": "r²SCAN linear response, with a classical Monte Carlo", "program": "The DFT code and UppASD 6.0.2"}, "notes": ["The spins are turned slightly, with all the electrons free to relax, and the energy is mapped on E = −Σ J e·e over pairs of unit vectors, so a positive J favours parallel spins.", "The model leaves out anisotropy, which can hold a collinear order against a small gain.", "The Curie–Weiss temperature is much rougher than an ordering temperature, and can have the wrong sign where couplings compete.", "A coupling's neighbours are the number of such pairs that an atom of its first site has, on average.", "The remaining notes are on the crystal's structure and ground state.", "r²SCAN can give a metal moments that are too large, or that the real one lacks, and can choose the wrong order."], "caution": "Some of these results are doubtful; see the notes after them.", "structure": {"cell": {"a": 7.137, "c": 5.824}, "sites": [["Sc", "2a", 0, 0, 0], ["Ti", "4d", 0, 0.5, 0.25], ["In", "8h", 0.2951, 0.2951, 0]], "relaxed_in": "r²SCAN", "starting_structure": "a calculated one from the Alexandria database"}, "values": {"neel_temperature_K": null, "mean_field_temperature_K": null, "curie_weiss_temperature_K": 280, "model_keeps_the_order": false, "magnon_bandwidth_meV": null, "mean_spins_with_what_they_induce_μB": {"Ti": 0.94}, "chief_couplings": [{"pair": "Ti–Ti", "distance_Å": 2.91, "neighbours": 2, "spins": "parallel", "J_meV": 31.2}, {"pair": "Ti–Ti", "distance_Å": 5.05, "neighbours": 4, "spins": "opposed", "J_meV": 7.6}, {"pair": "Ti–Ti", "distance_Å": 5.83, "neighbours": 2, "spins": "parallel", "J_meV": 5.9}, {"pair": "Ti–Ti", "distance_Å": 5.83, "neighbours": 8, "spins": "opposed", "J_meV": -4.1}, {"pair": "Ti–Ti", "distance_Å": 7.71, "neighbours": 4, "spins": "parallel", "J_meV": 2.0}, {"pair": "Ti–Ti", "distance_Å": 7.71, "neighbours": 12, "spins": "67% opposed", "J_meV": -0.3}, {"pair": "Ti–Ti", "distance_Å": 9.21, "neighbours": 8, "spins": "parallel", "J_meV": -0.7}, {"pair": "Ti–Ti", "distance_Å": 10.09, "neighbours": 12, "spins": "67% opposed", "J_meV": 0.34}]}, "ground_state": {"method": "r²SCAN", "program": "dft", "energy_above_hull_meV_per_atom": 31, "magnetic_order": "antiferromagnetic"}, "notes_on_the_results": {"notes": ["In this calculation it is a metal.", "All of one atom's couplings add up to: Ti +76.9 meV. In such a sum each counts as positive where it favours this order. The model fades them out between 12 and 24 Å, and each sum is of the faded ones, though the chief couplings are given whole. In the model, parallel spins lie 2.3 meV per spin above this order, with the structure held.", "Cooled in UppASD, the model ends in another collinear order, 0.92 meV per spin below this order. That gain is 2.3% of the cooled state's energy. In that state the Ti–Ti pairs at 5.05 Å that are opposed in this order have a mean cosine of 0.00, and the Ti–Ti pairs at 5.83 Å that are opposed in this order have a mean cosine of 0.00.", "In a classical Monte Carlo (UppASD) the cooled state orders at 128 K, against 305 K in mean field. Since that state isn't the collinear order that was calculated, neither of its temperatures is given as a value. Couplings from small turns may not hold so far from the calculated order, so they suggest only that turning some spins would lower it. Moments this small change their size as they turn, which the model leaves out, so the temperatures may be wrong by a factor of two or more.", "The response is on a k-mesh of 441 points, with a smearing of 0.1 eV.", "A metal's distant couplings converge slowly. In our test on 142 metals of up to 16 atoms, by the force theorem, a k-mesh 1.5 times as fine, with the couplings faded out by 36 Å, changed the mean-field temperature by a median 1%. It changed those stiffnesses and magnon speeds that we would give as values by a median 3%, and one in ten by over 14%, and it reversed the order's stability against small turns in 9 of the metals."]}, "run_times": {"this_property": ["r²SCAN single point (14 atoms, 48 k-points, spin-polarised, light settings): 17 s on 4 vCPUs (Intel Xeon).", "r²SCAN single point with exchange couplings (14 atoms, 441 k-points, spin-polarised): 6.6 min on 16 vCPUs (Intel Xeon).", "UppASD, classical Heisenberg Monte Carlo temperature scan with the model's ground state (4 spins and 1,592 couplings per cell, supercells of some thousands of spins): 22 min on 2 vCPUs (AMD EPYC).", "Together these used 2.5 vCPU-hours."]}}